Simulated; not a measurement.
{"formula": "BaCuCm2O5", "space_group": "P4/mbm", "property": "refractive index and optical absorption", "method": {"name": "r²SCAN by independent particles, moved to HSE06's gap, without excitons, local fields, phonons or spin–orbit coupling", "program": "dft", "known_error": "We have no test on magnets, and in our tests on 54 other crystals with direct gaps over 1.2 eV, it missed the refractive index measured below the gap by 3% on average."}, "notes": ["Spin–orbit coupling, which is left out, narrows the band gap by an estimated 0.29 eV, and may move the onsets by as much.", "The onsets share the error of HSE06's gap. We have no test on such magnets, and in our tests on four magnetic dioxides of actinides HSE06 missed the measured gap by 0.3 eV on average.", "Coordinates of k are in the reciprocal axes of the conventional cell.", "The remaining notes are on the crystal's structure and ground state.", "Nearly all the compounds of Cm from which the hull is built are copies of like elements' compounds, so a missing competing phase is likelier than usual.", "With spin–orbit coupling a gap in r²SCAN is usually too narrow, so it needn't be nearer the real one than the gap without.", "r²SCAN can choose the wrong magnetic order, or give one to a crystal that really has none."], "caution": "Some of these results are doubtful; see the notes after them.", "structure": {"cell": {"a": 6.664, "c": 5.811}, "sites": [["Ba", "2a", 0, 0, 0], ["Cu", "2d", 0, 0.5, 0], ["Cm", "4h", 0.173, 0.673, 0.5], ["O", "2b", 0, 0, 0.5], ["O", "8k", 0.3597, 0.8597, 0.2429]], "relaxed_in": "r²SCAN", "starting_structure": "a guess, made by putting other elements into another crystal's structure, with its cell estimated from like compounds, by learned potentials and a fit to DFT's volumes"}, "values": {"refractive_index_at_long_wavelengths": 2.17, "electronic_permittivity": 4.69, "refractive_index_at_589_nm": 2.23, "refractive_index_at_589_nm_by_polarisation": {"across c": 2.22, "along c": 2.26}, "birefringence_at_long_wavelengths": 0.03, "birefringence_at_589_nm": 0.049, "abbe_number": 23, "onset_of_direct_absorption_at_1_per_μm_eV": 3.77, "onset_above_band_gap_eV": 0.4, "onset_of_direct_absorption_at_10_per_μm_eV": 4.03, "direct_absorption_at_589_nm_per_μm": 0, "efficiency_of_an_ideal_solar_cell_0.5_μm_thick_by_direct_absorption_percent": 0.4}, "ground_state": {"method": "r²SCAN", "program": "dft", "energy_above_hull_meV_per_atom": 0, "magnetic_order": "antiferromagnetic"}, "notes_on_the_results": {"notes": ["Every transition is moved up by 1.98 eV, which makes the least direct gap 3.52 eV, as in HSE06. The band gap in HSE06 is 3.37 eV, and without phonons nothing is absorbed between the two.", "The transition across r²SCAN's least direct gap, at a point near k = (0.3, 0.3, 0.5), is forbidden or nearly so: its Kane energy 2|p|²/m is under 0.01 eV. No transition at that point up to 3.0 eV higher has a mean Kane energy of 1 eV.", "Some polarisation reaches 1 per μm at 3.75 eV, and at 4.01 eV all of them do, a spread of 0.26 eV. By axis, it is first reached at 3.75 eV across c and 3.88 eV along c. In between, the strongest absorption falls back to 0.73 per μm, at 3.85 eV.", "Up to 11 eV, the mean ε₂, smoothed by 0.1 eV, has peaks of 5.5 at 4.3 eV, 3.7 at 6.3 eV and 4.4 at 7.3 eV.", "The shift exceeds the gap that it corrects, so the strength of the absorption near the edge is uncertain. Where that absorption is strong, the index is uncertain too, even at long wavelengths. In a magnet one shift for all transitions is crude, and those within an ion's own shell, which colour many such crystals, are missing. If p, d or f levels of Cm form a band edge, spin–orbit coupling mixes them, which can brighten a weak or forbidden transition, though not one that parity forbids, and can shrink the spread between polarisations. r²SCAN misplaces the f levels of Cm, so the transitions from or to them are unreliable.", "The remaining notes are on the crystal's structure and ground state.", "Without a U, the gap in r²SCAN of a compound with moments on an open d shell can be several times too narrow."]}, "run_times": {"this_property": ["HSE06 single point with band energies (18 atoms, 36 k-points, bands at 5 k-points, spin-polarised): 5.4 min on 16 vCPUs (Intel Xeon).", "r²SCAN single point with independent-particle optics, 2 runs (18 atoms, 144 k-points, spin-polarised): 74 s (1 k-point for the optics, 85 empty bands) and 13 min (114 empty bands, k·p interpolation between the k-points) on 16 vCPUs (Intel Xeon).", "Together these used 5.2 vCPU-hours."]}}